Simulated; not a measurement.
{"material": "amorphous Si₂₀Te₇₀.₄Se₉.₆", "family": "chalcogenide glasses", "design": {"Ge": 0, "As": 0, "Sb": 0, "Si": 20, "Ga": 0, "chalcogens": {"Te": 88, "Se": 12}}, "nominal_atomic_percent": {"Si": 20, "Te": 70.4, "Se": 9.6}, "method": "A learned potential (a NEP fitted to r²SCAN-D3) cooled 16 melts of about 400 atoms from 1400 K at 0.5 K/ps in LAMMPS. The melts were cooled under 0.1 GPa, which was then released. The densities and neighbours are the potential's, at 300 K, over the 16 that stayed amorphous. The mean coordination counts an atom's neighbours, which lie within 1.18 times the sum of the covalent radii. The neighbours are counted in the same way. The rest are means over small cells, which the potential quenched faster. r²SCAN-D3 in the DFT code relaxed the atoms without spin, in a cell whose volume the potential had set, and HSE06 was run on the result. A gap lies between a cell's highest filled and lowest empty levels at Γ. The gap without tail states leaves about four orbitals per hundred atoms out of each band. The formation energy is from the elements' crystals, with no correction. The quench is many orders of magnitude faster than any real melt's, and the glass has no hydrogen or pores, so a deposited film may be denser or lighter. This composition may crystallise or unmix when it is really melted. In tests r²SCAN-D3 lowered the potential's resting cells by 20 to 75 meV/atom, so the potential's structures are approximate.", "check_against_measurements": {"summary": "This method's density was compared with 44 bulk chalcogenide glasses. It was 5% low on average and 12% low at worst, and a change between any two was off by 4.4% (root mean square). Between like glasses of one series it did no better than keeping the volume of an atom constant. The error follows the composition, for a reason that is unchecked. Ge–As–Se glasses with at most 25% Ge and at least 60% Se were 6 to 10% too light and GeS₂ 12%, while selenides with 33 to 40% Ge were within 2%, glasses with Ga within about 3%, and tellurides 0 to 5% too light. The number density is the same quantity over the known mean mass, so it has the same errors. No deposited film was compared, and nor was any gap, formation energy or coordination number.", "properties": {"density": {"bar": "met", "least_change_taken_as_resolved": "13%"}, "number density": {"bar": "met", "least_change_taken_as_resolved": "13%"}}}, "density_g_per_cm3": {"mean": 4.696, "standard_error": 0.008}, "atoms_per_nm3": {"mean": 27.449, "standard_error": 0.049}, "mean_coordination": {"mean": 2.501, "standard_error": 0.006}, "formation_energy_ev_per_atom": {"mean": -0.003, "standard_error": 0.002}, "r2scan_gap_ev": {"mean": 0.696, "standard_error": 0.095}, "r2scan_gap_without_tail_states_ev": {"mean": 1.263, "standard_error": 0.032}, "hse06_gap_ev": {"mean": 1.045, "standard_error": 0.126}, "hse06_gap_without_tail_states_ev": {"mean": 1.68, "standard_error": 0.038}, "each_glass_density_g_per_cm3": [4.742, 4.664, 4.695, 4.754, 4.679, 4.673, 4.723, 4.683, 4.666, 4.691, 4.692, 4.709, 4.633, 4.664, 4.732, 4.736], "neighbours": {"Si": {"Si": {"number": 0.18, "distance_angstrom": 2.37}, "Se": {"number": 0.911, "distance_angstrom": 2.303}, "Te": {"number": 2.909, "distance_angstrom": 2.537}}, "Se": {"Si": {"number": 1.899, "distance_angstrom": 2.303}, "Te": {"number": 0.101, "distance_angstrom": 2.667}}, "Te": {"Si": {"number": 0.827, "distance_angstrom": 2.537}, "Se": {"number": 0.014, "distance_angstrom": 2.667}, "Te": {"number": 1.303, "distance_angstrom": 2.855}}}, "small_cells": {"asked": 6, "relaxed": 6, "with_hse06": 6, "whose_relaxation_ended_early": 0, "with_crystalline_order": 0}, "run_times": ["a learned potential's quench at 0.5 K/ps in LAMMPS, 4 melts to a run, 4 runs (399 to 401 atoms): 4,452 to 5,211 s each on 4 vCPUs (AMD EPYC).", "a learned potential's quench of 6 small cells in LAMMPS (81 atoms): 206 s on 4 vCPUs (AMD EPYC).", "r²SCAN-D3 relaxation, 6 runs (78 to 81 atoms): 217 to 892 s each on 16 vCPUs (AMD EPYC, Intel Xeon).", "r²SCAN-D3 single point, 6 runs (78 to 81 atoms): 12 to 25 s each on 16 vCPUs (AMD EPYC, Intel Xeon).", "HSE06 single point, 6 runs (78 to 81 atoms): 24 to 75 s each on 16 vCPUs (AMD EPYC, Intel Xeon)."]}